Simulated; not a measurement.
{"formula": "Ba5(BO3)3F", "space_group": "Pnma", "property": "relaxed structure and ground state", "method": {"name": "revPBE+D3", "program": "dft", "in_general": "The crystal is relaxed with density functional theory in a plane-wave PAW code, using revPBE+D3, with spin. That is revPBE, a GGA functional, with the D3(BJ) correction for dispersion forces. DFT starts from a learned potential's guess (PET-MAD or PET-OMat) where that lies near the starting structure, and from the starting structure too where the guess goes far. A few collinear magnetic orders are tried wherever a moment survives, and the relaxation keeps the starting symmetry unless such an order lowers it. All this is at 0 K, for perfectly ordered crystals, without zero-point energy, spin–orbit coupling or a Hubbard U."}, "structure": {"cell": {"a": 7.636, "b": 14.91, "c": 10.347}, "sites": [["Ba", "4c", 0.2117, 0.25, 0.0208], ["Ba", "8d", 0.0268, 0.61, 0.2526], ["Ba", "8d", 0.2452, 0.1188, 0.3747], ["B", "4c", 0.2198, 0.25, 0.6138], ["B", "8d", 0.1988, 0.0404, 0.0606], ["O", "4c", 0.0647, 0.25, 0.5438], ["O", "4c", 0.2175, 0.25, 0.7492], ["O", "4c", 0.38, 0.25, 0.5499], ["O", "8d", 0.0913, 0.0887, 0.1444], ["O", "8d", 0.2189, 0.0375, 0.6046], ["O", "8d", 0.2247, 0.0687, 0.9332], ["F", "4c", 0.3888, 0.25, 0.2361]], "relaxed_in": "revPBE+D3", "starting_structure": "a measured one from the Crystallography Open Database", "before_relaxation": {"space_group": "Pnma", "cell": {"a": 7.608, "b": 14.83, "c": 10.287}, "sites": [["Ba", "4c", 0.2123, 0.25, 0.0207], ["Ba", "8d", 0.0262, 0.6101, 0.2517], ["Ba", "8d", 0.2441, 0.1195, 0.3737], ["B", "4c", 0.2194, 0.25, 0.6147], ["B", "8d", 0.1996, 0.0407, 0.0597], ["O", "4c", 0.0654, 0.25, 0.5461], ["O", "4c", 0.2187, 0.25, 0.7494], ["O", "4c", 0.3794, 0.25, 0.5507], ["O", "8d", 0.0919, 0.0884, 0.1428], ["O", "8d", 0.2193, 0.0373, 0.6052], ["O", "8d", 0.2265, 0.0685, 0.9336], ["F", "4c", 0.3984, 0.25, 0.2351]]}}, "values": {"volume_Å3_per_atom": 16.36, "density_g_per_cm3": 4.97, "formation_energy_eV_per_atom": -2.908, "band_gap_eV": 4.36, "least_direct_gap_eV": 4.36, "magnetic_order": "none"}, "measured": ["Measured at an unlisted temperature: a = 7.608 Å, b = 14.830 Å and c = 10.287 Å (Rashchenko et al., Journal of Applied Crystallography, 2013; COD 2300387). The relaxed volume is 1.5% larger. In the measured cell, the relaxed fractional coordinates put every atom within 0.08 Å of its measured place."], "notes_on_the_results": {"notes": ["Relaxed Ba₅(BO₃)₃F: space group Pnma, 72 atoms in the primitive cell, 16.36 Å³ per atom, 4.97 g/cm³", "Neighbours: Ba1 has 1 F at 2.61 Å and 7 O at 2.64 to 2.87 Å. Ba2 has 9 O at 2.62 to 3.21 Å. Ba3 has 2 F at 2.66 and 3.54 Å and 6 O at 2.68 to 2.96 Å [1 more O at 3.65 Å]. B1 and B2 have 3 O at 1.39 to 1.40 Å. O1, O2 and O3 have 1 B at 1.39 to 1.40 Å and 5 Ba at 2.64 to 3.05 Å. O4 and O6 have 1 B at 1.39 to 1.40 Å and 4 Ba at 2.69 to 3.21 Å. O5 has 1 B at 1.40 Å and 3 Ba (1 at 2.62, 1 at 2.68 and 1 at 2.70 Å). F has 6 Ba (3 at 2.61 to 2.66 and 3 at 3.52 to 3.54 Å). The shortest Ba–B distance is 3.08 Å and Ba–Ba 3.82 Å.", "Formation energy: −2.908 eV per atom, from bcc Ba (space group Im-3m), α-rhombohedral B (space group R-3m), O₂ molecules and F₂ molecules.", "Magnetism: no moments survive from a start with parallel spins.", "Band gap (revPBE+D3): 4.36 eV, direct, at Γ."]}, "run_times": {"this_calculation": ["The learned potential PET-MAD, first guess at the structure, which DFT may not use (72 atoms): 19 s on 4 vCPUs (AMD EPYC).", "revPBE+D3 single point, 2 runs (72 atoms): 20 s (36 k-points) and 35 s (12 k-points, spin-polarised) on 16 vCPUs.", "revPBE+D3 relaxation (72 atoms, 12 k-points, 6 steps): 18 s on 16 vCPUs (AMD EPYC).", "revPBE+D3 single point with band energies, 2 runs (72 atoms, 12 k-points): 16 s (bands at 4 k-points) and 60 s (bands at 28 k-points) on 16 vCPUs.", "s-dftd3, D3 dispersion energies at several volumes (72 atoms): 1 s on 4 vCPUs (AMD EPYC).", "Together these used 41 vCPU-minutes."]}}